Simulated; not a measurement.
{"formula": "HgZnSe2", "space_group": "Pna2_1", "property": "point defect", "of": {"defect": "N on Se's site", "site": ["Se", "4a", 0.0678, 0.6113, 0.6452]}, "method": {"name": "r²SCAN+rVV10 supercell at one k-point, searched from several starting structures in PBEsol, corrected for its size, and set against HSE06's band edges", "program": "VASP 6.6.1, with our DFT code for the band edges and the permittivity, and pydefect 0.10.1 for the correction", "known_error": "Twenty-four acceptors' levels were 0.26 eV from measured ones on average, and mostly too deep; formation energies were 0.5 eV off for Schottky and Frenkel pairs, nearly all in halides, and a like calculation of neutral oxygen vacancies was 0.8 eV off."}, "notes": ["Charges from +3 to −1 were calculated, in a supercell of 48 atoms whose images lie 9.9 Å apart. There, at one mean-value k-point, away from Γ, VASP relaxed 17 defect structures with PBEsol, and then, with r²SCAN+rVV10, the best at each charge that the defect held. A relaxation stops, often at its first step in the second functional, once it is predicted to gain under 4 meV more in the first or 8 meV in the second, and that gain is counted. One that runs out of steps may have up to 50 meV left. The size correction (after Kumagai and Oba) uses a static permittivity of 13.9 to 15.2 by axis. Of two sites it is on the one that is lowest at a charge of −1, by 0.04 eV in PBEsol. Its other charges were started only there, and on another site its levels may differ.", "N₂ is taken as no richer than at 1000 K and 1 bar, and all else is at 0 K.", "Only the nearest neighbours are listed, so longer bonds may be left out.", "The remaining notes are on the crystal's structure and ground state.", "Without spin–orbit coupling, a narrow gap in r²SCAN+rVV10 of a compound of Sb, Te, Hg or Tl can be too wide as well as too narrow."], "caution": "Some of these results are doubtful; see the notes after them.", "structure": {"cell": {"a": 7.162, "b": 8.323, "c": 6.83}, "sites": [["Hg", "4a", 0.0875, 0.1241, 0], ["Zn", "4a", 0.0788, 0.6255, 0.0027], ["Se", "4a", 0.0678, 0.6113, 0.6452], ["Se", "4a", 0.0963, 0.1387, 0.6113]], "relaxed_in": "r²SCAN+rVV10", "starting_structure": "a calculated one from the Alexandria database"}, "values": {"host_band_gap_eV": 1.07, "stable_charges": [0, -1], "transition_levels": [{"charges": "0/-1", "above_valence_band_eV": 0.05, "below_conduction_band_eV": 1.02, "kind": "shallow acceptor"}], "formation_energy_with_fermi_level_at_valence_band_top_eV": {"0": 3.9, "-1": 3.95}, "formation_energy_with_fermi_level_in_mid_gap_eV": 3.41, "growth_for_these_energies": {"favours_the_defect": "most", "chemical_potentials_from_elements_at_0_K_eV": {"N": -1.03, "Se": -0.51}, "in_equilibrium_with": ["the phases into which the crystal would decompose, in its place", "elemental Hg", "N₂ gas at 1000 K and 1 bar", "solid HgSe from the Materials Project"]}}, "ground_state": {"method": "r²SCAN+rVV10", "program": "our DFT code", "energy_above_hull_meV_per_atom": 20, "magnetic_order": "none"}, "notes_on_the_results": {"notes": ["Aligned by the mean electrostatic potential, HSE06's valence-band top lies 0.28 eV below r²SCAN+rVV10's, and its conduction-band bottom 0.28 eV above r²SCAN+rVV10's, whose gap is 0.51 eV with the supercell's settings. These values leave out spin–orbit coupling, which narrows the ground state's gap by 0.10 eV. Unless it is said below, a deep level stays put while those edges move, so its depth changes by that edge's shift.", "The level (0/−1) is shallow: no deeper state of its hole was found by a search that began in PBEsol, and a hydrogen-like model with a calculated band mass of 0.72 free-electron masses binds it by roughly 0.047 eV.", "At a charge of −1, it has 2 Zn at 1.95 Å and 2 Hg at 2.21 Å, where Se had 2 Zn at 2.44 Å and 2 Hg at 2.66 Å.", "At a charge of +3 it or the atoms near it can rearrange, but the best such structure that was found misses being stable by 0.74 eV where it comes nearest: it has 1 Se at 1.77 Å, 1 Zn at 1.93 Å and 1 Hg at 2.29 Å, where Se had 2 Zn at 2.44 Å and 2 Hg at 2.66 Å (of which 1 Hg is now 4.57 Å away and 1 Zn is now 4.46 Å away), and lies 1.9 Å off the site.", "These energies put the crystal 20 meV per atom above its competing phases of other formulas, which is within the functional's error, so it is taken as level with them, which narrows the chemical potentials' range or fixes them.", "These numbers aren't settled, and are only for information. With the Fermi level at the valence-band top, the formation energy came out at 4.64 eV at a charge of +3.", "With the Fermi level at the valence-band top, the formation energy is 4.18 eV at a charge of +2 and 4.70 eV at +1. By these runs those charges are never stable, and in a larger cell the defect may not keep them.", "Another form of this crystal is 3 meV per atom lower, so this one may be unstable to a distortion that this supercell can't hold."]}, "run_times": {"this_property": ["Our DFT code, r²SCAN single point, 2 runs (16 atoms): 31 s (36 k-points) and 46 s (96 k-points) on 4 vCPUs (AMD EPYC).", "Our DFT code, r²SCAN single point with band energies (16 atoms, 72 k-points, bands at 93 k-points): 37 s on 16 vCPUs (AMD EPYC).", "Our DFT code, r²SCAN single point with band energies, 2 runs (16 atoms, bands at 4 k-points): 30 s (54 k-points) and 61 s (72 k-points) on 4 vCPUs (AMD EPYC).", "Our DFT code, HSE06 single point (16 atoms, 54 k-points): 2.6 min on 32 vCPUs (AMD EPYC).", "Our DFT code, r²SCAN DFPT Γ-point phonons, permittivity and Born charges with their ground state (16 atoms, 96 k-points, further k-points of its own for the field's response): 5.2 min on 16 vCPUs (AMD EPYC).", "pydefect, finite-size charge corrections, 19 runs: 2 to 3 s each on 4 vCPUs (AMD EPYC), summing to 40 s.", "Its runs, timed or not, include those on the perfect crystal, and any on an element, but not those behind its hull of competing phases."]}}